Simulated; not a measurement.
{"formula": "KPrSiSe4", "space_group": "P2_1", "property": "electronic permittivity and Born charges", "method": {"name": "HSE06 perturbation theory, with the ions held, on the structure from r²SCAN+rVV10", "program": "our DFT code", "known_error": "In our tests of HSE06 on 19 crystals without moments, the electronic permittivity was typically 2% from the measured one, and at worst 35% too low, but no tested crystal had 4f in the core."}, "notes": ["The indices and the reflectance, at normal incidence, hold well below the gap and above the vibrations, and the polarisability is by Clausius and Mossotti's relation. A single permittivity is a mean over directions, and the single index and the reflectance follow from the mean electronic permittivity. The principal indices are listed lowest first, and the birefringence is their spread.", "Tensors have x along a and y in the plane of a and b, and a Born tensor is that of the atom at its site's listed position, with a row for each direction of the field. An element's sites are numbered in the structure's order.", "The structure's stability wasn't tested in HSE06.", "The remaining notes are on the crystal's structure and ground state.", "Pr is calculated as trivalent, with its 4f electrons held in the core, so their moment and levels are left out. Its PAW file is pslibrary's, regenerated with an added f projector that was set by agreement with VASP.", "The gap in r²SCAN+rVV10 is usually too narrow, but the 4f levels that are left out, above all Pr's and Tb's, can really lie inside a wide gap, and make the real one narrower still."], "caution": "Some of these results are doubtful; see the notes after them.", "structure": {"cell": {"a": 6.778, "b": 6.969, "c": 8.874, "beta": 107.9}, "sites": [["K", "2a", 0.2337, 0, 0.4348], ["Pr", "2a", 0.2706, 0.009, 0.9478], ["Si", "2a", 0.2851, 0.4796, 0.1865], ["Se", "2a", 0.0895, 0.478, 0.3492], ["Se", "2a", 0.093, 0.4382, 0.9287], ["Se", "2a", 0.4751, 0.7402, 0.7631], ["Se", "2a", 0.4856, 0.7476, 0.2229]], "relaxed_in": "r²SCAN+rVV10", "starting_structure": "a calculated one from the Materials Project"}, "values": {"electronic_permittivity": 4.96, "refractive_index": 2.23, "principal_refractive_indices": [2.05, 2.288, 2.335], "birefringence": 0.285, "reflectance_below_the_gap": 0.145, "electronic_polarisability_Å3_per_formula_unit": 27.1, "electronic_permittivity_tensor": [[5.45, 0, -0.06], [0, 5.24, 0], [-0.06, 0, 4.21]], "born_charges_e": [{"site": "K", "mean": 1.4, "tensor": [[1.19, 0, -0.02], [0, 1.21, 0.01], [-0.1, -0.03, 1.79]]}, {"site": "Pr", "mean": 3.41, "tensor": [[4.4, -0.01, -0.14], [0.03, 3.61, -0.04], [0.12, 0.17, 2.22]]}, {"site": "Si", "mean": 2.12, "tensor": [[2.76, 0.08, -0.05], [0.04, 2.22, 0.37], [-0.42, 0.03, 1.4]]}, {"site": "Se1", "mean": -1.73, "tensor": [[-2.42, 0.07, 0.22], [0.09, -1.03, 0.04], [0.33, 0.09, -1.73]]}, {"site": "Se2", "mean": -1.8, "tensor": [[-2.22, 0.34, -0.21], [0.32, -1.78, -0.31], [-0.13, -0.15, -1.4]]}, {"site": "Se3", "mean": -1.67, "tensor": [[-1.84, 0.06, 0.01], [0.03, -2.03, 0.17], [0.07, 0.08, -1.15]]}, {"site": "Se4", "mean": -1.73, "tensor": [[-1.88, -0.03, 0.19], [-0.06, -2.2, 0.23], [0.11, 0.18, -1.12]]}]}, "ground_state": {"method": "r²SCAN+rVV10", "program": "our DFT code", "energy_above_hull_meV_per_atom": 0, "magnetic_order_without_4f_moments": "none"}, "notes_on_the_results": {"notes": ["The field's k-mesh was a little too coarse. So HSE06's response is corrected by two thirds of the change that r²SCAN shows from that mesh to a converged one, since HSE06's electronic permittivity changed by about that share in our tests. Uncorrected, the mean electronic permittivity is 4.91."]}, "run_times": {"this_property": ["Our DFT code, HSE06 single point (14 atoms, 18 k-points): 1.7 min on 16 vCPUs (AMD EPYC).", "Our DFT code, HSE06 DFPT permittivity and Born charges with their ground state (14 atoms, 18 k-points): 12 min on 32 vCPUs (AMD EPYC).", "Our DFT code, r²SCAN DFPT permittivity and Born charges with their ground state, 2 runs (14 atoms): 94 s (18 k-points) and 6.3 min (40 k-points, 192-point k-mesh for the field's response in a reduced basis) on 16 vCPUs (AMD EPYC).", "Together these used 9.1 vCPU-hours."]}}